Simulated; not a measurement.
{"fragment": "Rh(CH2CHCH2)(CO)", "formula": "RhC4H5O", "covered_by": "Al(CH3)*, 4 in the cell, or 4.0 a nm²", "face": "RhAl(110)", "about": "Part of a network of reactions for the thermal atomic layer deposition of RhAl on itself. The slab was cut from the crystal at rev-vdW-DF2's lattice (a = 2.990 Å), and is 6.4 Å thick, with its lowest 50% of atoms held and Al and Rh outermost. In rev-vdW-DF2 it had the lowest surface energy of 8 endings of 5 low-index faces that aren't polar, each in its smallest cell, at chemical potentials midway between those of the film's equilibria with its two neighbouring solids. In rev-vdW-DF2's tests of this slab with Cl, CO and an adatom, a finer k-mesh than the energies' moved an energy of adsorption by up to 0.04 eV (2.3%), a wider cell (where the site was the same) by 0.009 eV (0.5%), and more held layers by 0.06 eV (3.7%), where the percentages are of those energies' mean size.", "method": "Plane-wave PAW DFT in our DFT code. rev-vdW-DF2 made the structures and vibrations, from starts that learned potentials proposed, and r²SCAN+rVV10, optB88-vdW and RPBE are single points on those structures. optB88-vdW is close kin to rev-vdW-DF2, so their agreement shows little. RPBE has no dispersion, so it binds large fragments too weakly, to the slab and to each other. A star marks what is adsorbed. Energies are electronic, with no zero-point energy unless they say so. PET-MAD ran with D3 dispersion. The slab is Al32Rh32, with its lowest 32 atoms held, in a cell of 1.01 nm² by 25 Å, with a dipole correction. Its k-mesh is 2×2 shifted for structures and 3×3 for energies, which are extrapolated from a Gaussian smearing of 0.2 eV. Each energy had a search for lower electronic states. rev-vdW-DF2's also tested for a magnet, and the other methods have spin only where it found one. In a bond or a structure the slab's atoms are marked (s) and the layer's (l), and z is from the slab's highest atom under the layer alone. Atoms count as bonded within 1.22 times the sum of their covalent radii plus 0.1 Å, and hollows of different stacking aren't told apart. Wavenumbers are with the slab held still, so by the reduced mass the stretch of a bond to one of its atoms is too low, by up to about half where that atom is much the lighter. The layer is held still too, so the stretch of a heavy atom's bond to one of its light atoms can be several times too low. The layer's copies are spectators, and whatever the equation names is added to them. Every structure has that same count, which stay whole on the slab but are arranged anew, and its energy is taken against the layer alone, as its own search arranged it, which needn't be the lowest way. What is added can squeeze the spectators into the rest of a small cell, which can cost more than on a wide face at this coverage. Only a metal atom that is added, bare or in a complex, may bond to spectators, and not if one of its ligands is their like. Any other bond to one counts as another species, and so as another step. Whether such a layer would form, or last at a process's temperature, isn't tested here.", "the_layer_alone_in_rev-vdW-DF2": {"copies_by_their_bonds": {"Al to 2 Al and 2 Rh": 4}}, "known_errors": ["Against 9 binding energies of H, O and small molecules on Ru, Rh and Ir, derived from measurements, the mean absolute error was 0.33 eV (29% of the mean size) in rev-vdW-DF2, 0.49 (43%) in r²SCAN+rVV10, 0.33 (29%) in optB88-vdW and 0.29 (25%) in RPBE. In rev-vdW-DF2, all of them were too strong. RPBE's error is mostly that of NH₃ and two alkanes, which it binds too weakly or not at all. In rev-vdW-DF2, 7 differences between them of over 0.2 eV (0.61 on average) were 25% off, and 100% had the right sign. So rev-vdW-DF2 missed our pass mark (0.2 eV and 25%, with differences under 50% off and 85% right in sign). Trends between faces are barely tested. No measured case had a halogen, a precursor or a large ligand, or was on Mo or a compound.", "In all 26 whole reactions that were checked against tabulated enthalpies (of metal halides, carbonyls and RuO₄), all four methods put the way from the gaseous precursor to the film too far uphill, by a mean 1.6 to 1.9 eV a molecule (47% to 57% of the mean size). Their spread doesn't show this error, and how it's shared among the steps is unknown.", "That check is of clean faces. Among spectators only two values were checked, water's binding among O on Ru and CO's barrier to burning among O on Rh (with 0.44 of a layer, against the measured 0.5), and the mean absolute error was 0.18 eV (20% of the mean size) in rev-vdW-DF2, 0.33 (37%) in r²SCAN+rVV10, 0.18 (21%) in optB88-vdW and 0.27 (30%) in RPBE. These are too few for a pass.", "A lower arrangement may exist. A fragment that is no step's reactant has seldom had such a start.", "Of 161 random states and tops on covered faces, a search twice as long from another seed found one lower by over 0.1 eV for 29 (18%), by 1.12 eV at most, and only a higher one for 25. It found one for 1 of the 2 that had none.", "In 14 random cases with no spin in the narrower cells, VASP's r²SCAN+rVV10 gave the saddles' heights over their two ends within 0.008 eV of this program's on average (1.0% of their mean size), and 0.04 eV at worst."], "search": "The learned potential PET-MAD relaxed 72 starts, and then 32 changes to the lowest. Some were set aside, as it bonded to a spectator (17 starts). Another learned potential relaxed the lowest again. DFT relaxed 5 of the proposed structures.", "reaction": "Rh(solid) + 4 CH4(g) + H2O(g) → Rh(CH2CHCH2)(CO)* + 6.5 H2(g)", "its_energy_eV": {"covered": {"rev-vdW-DF2": 3.45, "r²SCAN+rVV10": 3.85, "optB88-vdW": 3.27, "RPBE": 4.91, "range": "1.64 eV, 42% of their mean size (0.58 eV without RPBE)", "signs": "agree"}, "clean": {"rev-vdW-DF2": 3.44, "r²SCAN+rVV10": 3.82, "optB88-vdW": 3.31, "RPBE": 4.54}}, "rise_from_the_clean_face_eV": {"rev-vdW-DF2": 0.01, "r²SCAN+rVV10": 0.03, "optB88-vdW": -0.05, "RPBE": 0.38, "range": "0.43 eV, 366% of their mean size (0.08 eV without RPBE)", "signs": "differ, but only by RPBE's"}, "in_rev-vdW-DF2": {"bonded": "Rh to 2 Al and 2 Rh; C to 1 Rh", "bonded_on_the_clean_face": "Rh to 2 Al and 2 Rh; C to 1 Rh", "bonds_to_the_slab_Å": {"Rh1–Al(s)": [2.46, 2.49], "Rh1–Rh(s)": [2.73, 3.04], "C10–Rh(s)": [2.05]}, "own_bonds_Å": {"Rh1–C2": 2.25, "Rh1–C5": 2.17, "C2–C5": 1.42, "Rh1–C7": 2.2, "C5–C7": 1.41, "Rh1–C10": 2.0, "C10–O11": 1.19}, "bader_charge_e": -0.93, "bader_charges_e": {"Rh1": -0.47, "C2": -0.13, "C5": -0.06, "C7": -0.1, "C10": 0.78, "O11": -1.15}, "work_function_eV": {"the_layer_alone": 4.25, "with_it": 4.13}, "wavenumbers_cm-1": "49 63 75 93 120 138 154 236 306 352 383 401 440 476 479 703 729 847 898 902 948 1003 1191 1213 1375 1448 1487 1742 3024 3042 3073 3125 3126", "to_the_nearest_spectators_Å": ["H4–H(l) 2.23", "O11–Al(l) 3.67", "Rh1–Al(l) 4.72"], "structure_Å": "Rh1 0.00 0.00 1.82; C2 1.72 -1.00 2.87; H3 2.20 -1.90 2.48; H4 2.39 -0.16 3.05; C5 0.52 -1.13 3.61; H6 0.02 -2.10 3.67; C7 -0.16 0.04 4.02; H8 -1.15 -0.03 4.47; H9 0.40 0.95 4.23; C10 -1.61 1.18 1.93; O11 -2.29 1.72 2.74; Al(s) 1.13 1.19 -0.05; Al(s) -0.74 -1.44 -0.03; Rh(s) -1.56 1.12 -0.12; Rh(s) 1.87 -1.30 -0.18; H(l) 3.45 1.49 4.10; Al(l) -3.97 4.84 1.81; Al(l) -4.07 -2.39 1.81"}, "run_times": ["a search for a fragment's layers with the learned potential PET-MAD (124 atoms): 4,062 s on 16 vCPUs (AMD EPYC).", "anneals by molecular dynamics, and relaxations with a learned potential, and not DFT (84 atoms): 36 s on one shared H100.", "relaxations with a learned potential, and not DFT, 2 runs (84 to 95 atoms): 1 s each on one shared H100.", "rev-vdW-DF2 relaxation of a slab in our DFT code, 10 runs (84 to 95 atoms): 128 to 504 s each on 16 vCPUs (AMD EPYC, Intel Xeon).", "rev-vdW-DF2 single point on a slab in our DFT code, with a search for lower electronic states, 3 runs (84 to 95 atoms): 19 to 257 s each on 16 vCPUs (AMD EPYC).", "a search for a fragment's poses with the learned potential PET-MAD (75 atoms): 526 s on 16 vCPUs (Intel Xeon).", "a search for a fragment's poses among spectators with the learned potential PET-MAD (95 atoms): 385 s on 16 vCPUs (AMD EPYC).", "r²SCAN+rVV10 single point on a slab in our DFT code, with a search for lower electronic states, 2 runs (84 to 95 atoms): 134 to 141 s each on 16 vCPUs (AMD EPYC, Intel Xeon).", "optB88-vdW single point on a slab in our DFT code, with a search for lower electronic states, 2 runs (84 to 95 atoms): 39 to 54 s each on 16 vCPUs (AMD EPYC).", "RPBE single point on a slab in our DFT code, with a search for lower electronic states, 2 runs (84 to 95 atoms): 25 to 28 s each on 16 vCPUs (AMD EPYC).", "rev-vdW-DF2 force constants of an adsorbate by finite differences in our DFT code, 2 runs (95 atoms): 377 to 420 s each on 16 vCPUs (AMD EPYC)."]}